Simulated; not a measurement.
{"formula": "FePt3O8", "space_group": "P6_3mc", "property": "magnetic ground state among collinear orders", "method": {"name": "r²SCAN", "program": "dft", "known_error": "On oxides and halides that come out as metals without a U in our tests, it told rightly whether a magnet has a net moment or is an antiferromagnet in 25 of 44, and gave moments to 32 of 38 that have no magnetic order. Its competing phases and elements may have used one too. Put on one zero, their energies agreed within 0.13 meV per atom in nine of ten, but about one magnetic run in fifty ended in another state."}, "notes": ["The moments are spins alone, and a site's is that within a sphere whose radius is about 0.4 of its atom's shortest bond.", "A label such as O4 counts that element's sites, in the structure's order.", "The values with spin–orbit coupling rest on a further run, with no atom moved and the spins started along c. All the others leave it out.", "The polarisation is averaged over about 0.1 eV.", "Without a U, r²SCAN can turn an insulating oxide or halide with moments into a metal.", "r²SCAN can give a metal moments that are too large, or that the real one lacks, and can choose the wrong order."], "caution": "Some of these results are doubtful; see the notes after them.", "values": {"magnetic_order": "ferromagnetic", "kind_of_order_is_decided_in_this_method": true, "net_moment_μB_per_formula_unit": 4.0, "magnetisation_T": 0.33, "site_moments_μB": {"Fe": 3.7, "Pt": -0.07, "O4": 0.08}, "spin_polarisation_at_fermi_level_percent": 100, "whole_band_gap_of_the_insulating_spin_eV": 1.42, "with_spin_orbit": {"sizes_of_spin_moments_μB": {"Fe": 3.71}, "net_spin_moment_μB_per_formula_unit": 4.03}, "without_it_on_the_same_k_points": {"sizes_of_spin_moments_μB": {"Fe": 3.7}, "net_spin_moment_μB_per_formula_unit": 4.0}, "list_of_orders": [{"order": "parallel spins", "energy_meV_per_magnetic_atom": 0}, {"order": "spins opposed in half of the Fe–Fe pairs at 5.59 Å", "energy_meV_per_magnetic_atom": 25}, {"order": "spins opposed in all of the Fe–Fe pairs at 5.59 Å", "energy_meV_per_magnetic_atom": 42}, {"order": "spins opposed in 1/3 of the Fe–Fe pairs at 5.59 Å", "energy_meV_per_magnetic_atom": 46}]}, "structure": {"cell": {"a": 6.112, "c": 8.683}, "sites": [["Fe", "2b", "1/3", "2/3", 0], ["Pt", "6c", 0.1678, 0.8322, 0.2964], ["O", "2a", 0, 0, 0.1852], ["O", "2b", "1/3", "2/3", 0.4096], ["O", "6c", 0.1625, 0.8375, 0.9113], ["O", "6c", 0.4769, 0.5231, 0.1676]], "relaxed_in": "r²SCAN", "starting_structure": "a calculated one from the Alexandria database"}, "ground_state": {"method": "r²SCAN", "program": "dft", "energy_above_hull_meV_per_atom": 94}, "notes_on_the_results": {"notes": ["By their coarse meshes of k-points, the list's energies can be several meV off.", "This is the lowest state found from 15 collinear starts. The list's distances and energies, per Fe, are from rougher runs with fewer k-points, on the structure relaxed from parallel spins. With the two compared states relaxed and with the full k-points, the best other state lies 22 meV per Fe higher. The list leaves out further states, from +62 up.", "The Fe ions lie on a symmetry axis and, by a rough count from the net moment, may have their d level partly filled. Uniform strains that split it led to no clearly lower state, but no run started from a Jahn–Teller distortion that alternates from ion to ion. So r²SCAN could have missed a gap that needs such a distortion, or an order of the orbitals or charges.", "It is a half-metal, with its gap in the minority spin."]}}